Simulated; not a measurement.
{"material": "Ir(111) on MgTiO₃(10−14) (ilmenite structure)", "family": "metal films on oxides and halides", "design": {"metal": "Ir(111)", "substrate": "MgTiO3(10-14)"}, "interface": "Ir(111) on MgTiO₃(10−14) (ilmenite structure)", "metal_structure": "fcc", "model": "A clean film on a clean face, at 0 K. It is strained to a common cell with at least six of its atoms to a layer, and never to a smaller one or a multiple of that, even where the two lattices match, so it usually meets the face at many different sites. The work of adhesion is the work to part them, or twice the metal's surface energy if that is less. The contact angle follows from it by the Young–Dupré equation.", "method": "r²SCAN+rVV10 with PAW at 450 eV, in the DFT code. The learned potential PET-MAD searched for the face's reconstruction and the film's placing, and DFT relaxed the lowest that it found, with the ceramic's lower half held and the film's outer layers rigid. There is no dipole correction. Each material's crystal and surface energy, and an insulator's band edges, were calculated once beforehand, and aren't among this design's timed runs.", "check_against_measurements": {"summary": "The work of adhesion was compared with published wetting, mostly read at second hand (Harding 1970, Ogino 1973, Li 1992, Gladkikh 2015, and others). Nearly all is of liquid drops, whose works were divided by 0.78, the median ratio of the liquids' measured tensions to the calculated surface energies. On 46 pairs, changes were 0.73 J/m² off, against 0.84 for predicting none, but changes of substrate alone were no better than predicting none, and Fe, Co and Ni on silica came out about 1 J/m² too low. So the least change is supported only for a change of metal. A single contact angle, fitted to all pairs, does better, at 0.60. Pairs that reacted in the laboratory were left out, though some are allowed here, such as Ti on MgO. The angle was not scored, and the height and the barrier are unchecked. Three pairs that were found later, on Y₂O₃ and BaTiO₃, were missed by 0.4 to 0.6 J/m², and leave those figures nearly as they are. Only 16 of the listed crystals were compared, so the rest are unchecked, as are films of Sb, Bi and compounds.", "properties": {"work of adhesion": {"bar": "missed, with an error in a change of 0.73 J/m² where at most 0.45 was allowed, and 73% of signs right where 80% were needed", "least_change_taken_as_resolved": "0.8 J/m²"}}, "failed": {"a work of adhesion's change between two substrates": "an error in a change of 0.68 J/m², against a bar of 0.45 and 0.60 for predicting no change"}}, "known_limit": "The work to part is the strained film's, while the metal's surface energy is the unstrained one. The contact angle, the cap on the work of adhesion and any interface energy therefore mix the two, and may be biased where the strain changes the film's area by over 5%, as it does in this cell. The size of that bias wasn't calculated.", "warnings": ["There is no Hubbard U, and no spin unless the metal is a magnet, so electrons that pass to the oxide's cations are poorly described."], "work_of_adhesion_J_per_m2": 1.25, "work_to_part_J_per_m2": 1.25, "work_to_part_before_sides_relax_J_per_m2": 1.74, "work_to_part_by_PET_MAD_J_per_m2": 0.75, "given_back_as_sides_relax_J_per_m2": {"film": 0.09, "ceramic": 0.4}, "contact_angle_degrees": 125, "metal_surface_energy_J_per_m2": 2.91, "ceramic_surface_energy_mean_of_both_faces_J_per_m2": 1.35, "first_layer_above_highest_ceramic_atom_angstrom": 1.84, "first_layer_to_nearest_ceramic_atom": {"Ir–O": {"least_angstrom": 1.96, "mean_angstrom": 2.66, "film_atoms": 11, "film_atoms_near_the_least": 4, "near_means_within_angstrom": 0.35}, "Ir–Mg": {"least_angstrom": 2.69, "mean_angstrom": 3.41, "film_atoms": 11, "film_atoms_near_the_least": 3, "near_means_within_angstrom": 0.35}, "Ir–Ti": {"least_angstrom": 2.99, "mean_angstrom": 3.53, "film_atoms": 11, "film_atoms_near_the_least": 4, "near_means_within_angstrom": 0.35}}, "in_the_top_angstrom_of_a_cell_of_the_bare_face": "3 O and 1 Ti", "area_angstrom2": 74.9, "film_principal_strains": [0.0619, 0.0075], "angle_as_laid_between_film_shortest_in_plane_bond_and_face_shortest_repeat_degrees": 13.8, "k_mesh": [4, 3, 1], "electron_barrier_with_HSE06_edges_eV": 1.48, "ceramic_HSE06_gap_on_its_mesh_eV": 5.34, "barrier_range_over_the_middle_atoms_eV": 0.23, "barrier_definition": "The bulk's HSE06 conduction edge, lined up on the electrostatic potential at the slab's middle atoms, less the slab's r²SCAN+rVV10 Fermi level. The range is the span of those atoms' line-ups. That span is between single sites of a thin, relaxed slab, and isn't the mean's error. In 173 test designs the innermost atoms alone moved the mean by at most about 0.25 eV.", "bulk_HSE06_and_r2SCAN_edges_seconds_on_16_CPUs": 20, "crystals": ["MgTiO₃ is indexed in R-3, with a = 5.043 Å, c = 13.833 Å, as DFT relaxed it. It started from the Crystallography Open Database's entry 9003758, which PET-MAD relaxed first."], "structure_relaxed_by_PET_MAD": {"cell_angstrom": [[-6.145, 4.172, 0.0], [-5.666, -8.345, 0.0], [0.0, 0.0, 29.82]], "elements": ["O", "O", "O", "O", "O", "O", "Mg", "Mg", "Ti", "Ti", "Ti", "Ti", "Mg", "Mg", "O", "O", "O", "O", "O", "O", "O", "O", "O", "O", "O", "O", "Mg", "Mg", "Ti", "Ti", "Ti", "Ti", "Mg", "Mg", "O", "O", "O", "O", "O", "O", "O", "O", "O", "O", "O", "O", "Mg", "Mg", "Ti", "Ti", "Ti", "Ti", "Mg", "Mg", "O", "O", "O", "O", "O", "O", "O", "O", "O", "O", "O", "O", "Mg", "Mg", "Ti", "Ti", "Ti", "Ti", "Mg", "Mg", "O", "O", "O", "O", "O", "O", "Ir", "Ir", "Ir", "Ir", "Ir", "Ir", "Ir", "Ir", "Ir", "Ir", "Ir", "Ir", "Ir", "Ir", "Ir", "Ir", "Ir", "Ir", "Ir", "Ir", "Ir", "Ir", "Ir", "Ir", "Ir", "Ir", "Ir", "Ir", "Ir", "Ir", "Ir", "Ir", "Ir", "Ir", "Ir", "Ir", "Ir", "Ir", "Ir", "Ir", "Ir", "Ir", "Ir", "Ir"], "positions_angstrom": [[-3.767, -1.721, 5.5], [-6.6, -5.894, 5.5], [-6.463, -0.955, 6.184], [-9.296, -5.127, 6.184], [-1.374, -0.049, 6.15], [-4.207, -4.221, 6.15], [-8.418, -0.275, 6.618], [-11.251, -4.447, 6.618], [-5.261, -2.33, 6.478], [-8.094, -6.502, 6.478], [-2.669, -1.131, 6.797], [-5.502, -5.304, 6.797], [-5.741, 0.718, 7.056], [-8.574, -3.455, 7.056], [-3.748, 0.54, 7.119], [-6.582, -3.632, 7.119], [-7.707, 1.461, 7.176], [-10.54, -2.712, 7.176], [-4.351, -1.933, 8.0], [-7.184, -6.106, 8.0], [-5.585, 2.595, 8.139], [-8.418, -1.578, 8.139], [-2.118, -0.743, 8.873], [-4.951, -4.915, 8.873], [-6.142, 0.107, 8.94], [-8.975, -4.065, 8.94], [-4.131, -0.222, 9.203], [-6.964, -4.394, 9.203], [-7.271, 1.909, 9.178], [-10.104, -2.263, 9.178], [-7.402, -1.072, 9.631], [-4.57, 3.1, 9.631], [-4.343, -3.133, 9.638], [-7.176, -7.305, 9.638], [-8.5, 0.7, 9.895], [-11.334, -3.472, 9.895], [-3.553, 1.576, 9.95], [-6.386, -2.596, 9.95], [-6.227, 2.367, 10.678], [-9.06, -1.806, 10.678], [-4.19, -1.39, 10.856], [-7.022, -5.563, 10.856], [-6.849, -0.606, 11.603], [-9.682, -4.782, 11.599], [-1.922, 0.288, 11.636], [-4.747, -3.893, 11.632], [-8.895, -0.069, 11.882], [-6.063, 4.124, 11.87], [-5.837, -2.125, 11.923], [-8.674, -6.298, 11.936], [-3.184, -0.878, 12.335], [-6.003, -5.061, 12.329], [-6.252, 1.202, 12.318], [-9.048, -2.993, 12.313], [-4.268, 0.865, 12.65], [-7.073, -3.336, 12.654], [-2.177, -2.435, 12.65], [-4.957, -6.592, 12.633], [-4.838, -1.651, 13.434], [-7.66, -5.845, 13.462], [-6.088, 2.934, 13.521], [-8.834, -1.239, 13.548], [-2.73, -0.459, 14.327], [-5.48, -4.64, 14.344], [-6.67, 0.452, 14.36], [-9.473, -3.78, 14.313], [-4.702, 0.17, 14.613], [-7.497, -4.044, 14.63], [-1.682, -2.049, 14.572], [-4.398, -6.182, 14.54], [-7.84, -0.847, 15.112], [-5.139, 3.419, 15.029], [-4.814, -2.913, 15.072], [-1.996, 1.231, 15.1], [-2.868, -3.162, 15.475], [-5.615, -7.314, 15.309], [-4.134, 1.905, 15.494], [-6.727, -2.301, 15.418], [-6.842, 2.834, 15.912], [-9.42, -1.571, 15.926], [-10.929, -3.499, 17.844], [-14.271, -0.136, 17.815], [-11.646, -0.861, 17.852], [-12.989, -5.401, 17.851], [-10.149, -6.19, 17.73], [-13.641, -2.707, 17.863], [-15.136, -7.257, 17.752], [-12.368, -8.091, 17.835], [-15.832, -4.662, 17.794], [-14.525, -9.967, 17.841], [-17.915, -6.555, 17.701], [-12.064, -2.365, 20.021], [-9.323, -3.13, 19.96], [-12.715, 0.291, 19.975], [-14.163, -4.289, 19.953], [-11.378, -5.04, 19.948], [-14.832, -1.62, 19.995], [-16.329, -6.196, 19.895], [-13.513, -6.903, 19.959], [-16.895, -3.515, 19.974], [-15.616, -8.799, 19.958], [-12.911, -9.574, 19.961], [-13.218, -1.239, 22.106], [-10.468, -1.998, 22.106], [-7.718, -2.757, 22.106], [-15.322, -3.136, 22.106], [-12.572, -3.895, 22.106], [-9.822, -4.653, 22.106], [-17.426, -5.033, 22.106], [-14.676, -5.791, 22.106], [-11.926, -6.55, 22.106], [-16.78, -7.688, 22.106], [-14.03, -8.446, 22.106], [-10.954, -3.515, 24.32], [-14.35, -0.102, 24.32], [-11.6, -0.86, 24.32], [-13.058, -5.412, 24.32], [-10.308, -6.17, 24.32], [-13.704, -2.757, 24.32], [-15.162, -7.308, 24.32], [-12.412, -8.067, 24.32], [-15.808, -4.653, 24.32], [-14.516, -9.964, 24.32], [-17.912, -6.55, 24.32]]}, "structure_relaxed_by_DFT": {"cell_angstrom": [[-6.145, 4.172, 0.0], [-5.666, -8.345, 0.0], [0.0, 0.0, 29.82]], "elements": ["O", "O", "O", "O", "O", "O", "Mg", "Mg", "Ti", "Ti", "Ti", "Ti", "Mg", "Mg", "O", "O", "O", "O", "O", "O", "O", "O", "O", "O", "O", "O", "Mg", "Mg", "Ti", "Ti", "Ti", "Ti", "Mg", "Mg", "O", "O", "O", "O", "O", "O", "O", "O", "O", "O", "O", "O", "Mg", "Mg", "Ti", "Ti", "Ti", "Ti", "Mg", "Mg", "O", "O", "O", "O", "O", "O", "O", "O", "O", "O", "O", "O", "Mg", "Mg", "Ti", "Ti", "Ti", "Ti", "Mg", "Mg", "O", "O", "O", "O", "O", "O", "Ir", "Ir", "Ir", "Ir", "Ir", "Ir", "Ir", "Ir", "Ir", "Ir", "Ir", "Ir", "Ir", "Ir", "Ir", "Ir", "Ir", "Ir", "Ir", "Ir", "Ir", "Ir", "Ir", "Ir", "Ir", "Ir", "Ir", "Ir", "Ir", "Ir", "Ir", "Ir", "Ir", "Ir", "Ir", "Ir", "Ir", "Ir", "Ir", "Ir", "Ir", "Ir", "Ir", "Ir"], "positions_angstrom": [[-3.767, -1.721, 5.5], [-6.6, -5.894, 5.5], [-6.463, -0.955, 6.184], [-9.296, -5.127, 6.184], [-1.374, -0.049, 6.15], [-4.207, -4.221, 6.15], [-8.418, -0.275, 6.618], [-11.251, -4.447, 6.618], [-5.261, -2.33, 6.478], [-8.094, -6.502, 6.478], [-2.669, -1.131, 6.797], [-5.502, -5.304, 6.797], [-5.741, 0.718, 7.056], [-8.574, -3.455, 7.056], [-3.748, 0.54, 7.119], [-6.582, -3.632, 7.119], [-7.707, 1.461, 7.176], [-10.54, -2.712, 7.176], [-4.351, -1.933, 8.0], [-7.184, -6.106, 8.0], [-5.585, 2.595, 8.139], [-8.418, -1.578, 8.139], [-2.118, -0.743, 8.873], [-4.951, -4.915, 8.873], [-6.142, 0.107, 8.94], [-8.975, -4.065, 8.94], [-4.131, -0.222, 9.203], [-6.964, -4.394, 9.203], [-7.271, 1.909, 9.178], [-10.104, -2.263, 9.178], [-7.402, -1.072, 9.631], [-4.57, 3.1, 9.631], [-4.343, -3.133, 9.638], [-7.176, -7.305, 9.638], [-8.5, 0.7, 9.895], [-11.334, -3.472, 9.895], [-3.553, 1.576, 9.95], [-6.386, -2.596, 9.95], [-6.227, 2.367, 10.678], [-9.06, -1.806, 10.678], [-4.19, -1.39, 10.856], [-7.022, -5.563, 10.856], [-6.841, -0.603, 11.586], [-9.67, -4.78, 11.579], [-1.919, 0.289, 11.611], [-4.739, -3.897, 11.616], [-8.89, -0.066, 11.892], [-6.062, 4.13, 11.862], [-5.825, -2.121, 11.924], [-8.659, -6.295, 11.942], [-3.176, -0.869, 12.337], [-5.99, -5.063, 12.335], [-6.236, 1.202, 12.324], [-9.017, -3.004, 12.305], [-4.256, 0.873, 12.643], [-7.052, -3.339, 12.649], [-2.173, -2.431, 12.633], [-4.955, -6.606, 12.626], [-4.82, -1.646, 13.419], [-7.631, -5.869, 13.459], [-6.084, 2.963, 13.485], [-8.82, -1.234, 13.528], [-2.697, -0.446, 14.301], [-5.451, -4.661, 14.323], [-6.646, 0.468, 14.31], [-9.432, -3.783, 14.245], [-4.672, 0.183, 14.646], [-7.478, -4.056, 14.653], [-1.682, -2.053, 14.556], [-4.307, -6.168, 14.495], [-7.77, -0.826, 15.119], [-5.109, 3.433, 14.976], [-4.803, -2.922, 15.038], [-1.9, 1.204, 15.114], [-2.871, -3.176, 15.434], [-5.467, -7.316, 15.439], [-4.14, 1.936, 15.474], [-6.688, -2.3, 15.37], [-6.812, 2.84, 15.849], [-9.351, -1.568, 15.88], [-11.005, -3.47, 17.695], [-14.282, -0.133, 17.728], [-11.674, -0.854, 17.76], [-13.015, -5.397, 17.764], [-10.153, -6.205, 17.65], [-13.663, -2.694, 17.787], [-15.092, -7.257, 17.655], [-12.373, -8.087, 17.731], [-15.856, -4.681, 17.697], [-14.55, -9.983, 17.777], [-17.965, -6.561, 17.625], [-12.06, -2.382, 19.911], [-9.373, -3.157, 19.836], [-12.713, 0.304, 19.867], [-14.204, -4.287, 19.836], [-11.401, -5.036, 19.834], [-14.888, -1.628, 19.888], [-16.324, -6.196, 19.8], [-13.532, -6.924, 19.848], [-16.911, -3.511, 19.857], [-15.655, -8.804, 19.842], [-12.922, -9.572, 19.863], [-13.246, -1.251, 21.991], [-10.497, -2.01, 21.991], [-7.747, -2.768, 21.991], [-15.35, -3.148, 21.991], [-12.6, -3.906, 21.991], [-9.851, -4.665, 21.991], [-17.454, -5.044, 21.991], [-14.704, -5.803, 21.991], [-11.955, -6.562, 21.991], [-16.808, -7.7, 21.991], [-14.058, -8.458, 21.991], [-10.982, -3.527, 24.204], [-14.378, -0.113, 24.204], [-11.628, -0.872, 24.204], [-13.086, -5.424, 24.204], [-10.337, -6.182, 24.204], [-13.732, -2.768, 24.204], [-15.19, -7.32, 24.204], [-12.441, -8.079, 24.204], [-15.836, -4.665, 24.204], [-14.544, -9.975, 24.204], [-17.94, -6.562, 24.204]]}, "run_times": ["search of a film's placings with PET-MAD (124 atoms): 91 s on 16 vCPUs (AMD EPYC).", "r²SCAN+rVV10 relaxation of a slab, 5 runs (44 to 124 atoms): 41 to 357 s each on 16 vCPUs (AMD EPYC, Intel Xeon).", "r²SCAN+rVV10 levels of a slab (124 atoms): 225 s on 16 vCPUs (Intel Xeon)."]}